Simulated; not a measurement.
{"formula": "ScIrH3", "space_group": "Cmcm", "property": "electric field gradients and quadrupole couplings", "method": {"name": "r²SCAN", "program": "dft", "known_error": "These runs use's own PAW data, which differ from the ground state's."}, "notes": ["The gradients are for atoms at rest. Vzz is the tensor's principal value of largest size. A coupling is the size of eQVzz/h, for the isotope's tabulated quadrupole moment Q (Stone, IAEA, INDC(NDS)-0833, 2021). A site's number counts its element's sites in the structure's order.", "Spin–orbit coupling is left out, which can move the gradients at and beside Ir. In our tests it moved some heavy elements' by next to nothing, and Bi's in Bi₂Se₃ by over half.", "Our tests had no ²H."], "caution": "Some of these results are doubtful; see the notes after them.", "values": {"sites": {"Sc": {"Vzz_1e21_V_per_m2": 1.57, "asymmetry": 0.67, "isotope": "45Sc", "quadrupole_coupling_size_MHz": 8.33, "highest_NQR_line_MHz": 1.7}, "Ir": {"Vzz_1e21_V_per_m2": 22.1, "asymmetry": 0.09, "Vzz_axis": "along a (towards a neighbouring H)", "isotope": "191Ir", "quadrupole_coupling_size_MHz": 436, "highest_NQR_line_MHz": 218}, "H1": {"Vzz_1e21_V_per_m2": 0.44, "asymmetry": 0.61, "isotope": "2H", "quadrupole_coupling_size_MHz": 0.031, "highest_NQR_line_MHz": 0.028}, "H2": {"Vzz_1e21_V_per_m2": 1.04, "asymmetry": 0.0, "isotope": "2H", "quadrupole_coupling_size_MHz": 0.072, "highest_NQR_line_MHz": 0.054}}}, "structure": {"cell": {"a": 3.684, "b": 10.816, "c": 4.439}, "sites": [["Sc", "4c", 0, 0.1235, 0.25], ["Ir", "4c", 0, 0.4159, 0.25], ["H", "4c", 0, 0.914, 0.25], ["H", "8f", 0, 0.308, 0.5127]], "relaxed_in": "r²SCAN", "starting_structure": "a calculated one, made by putting other elements into a structure from the Materials Project or the Crystallography Open Database and relaxing it with the learned potential PET-OMat"}, "ground_state": {"method": "r²SCAN", "program": "dft", "energy_above_hull_meV_per_atom": 0, "magnetic_order": "none"}, "notes_on_the_results": {"notes": ["By Löwdin's projections in the DFT code, Ir's d orbitals hold 8.07 electrons, and dxy + dx²−y² − (dxz + dyz)/2 − dz² is −0.13, with z along the axis of Vzz. These counts move charge from anions to cations, so they compare only between sites with like neighbours, and to about 0.03 electron. A positive imbalance makes Vzz more positive, but uneven p orbitals, which aren't counted, often outweigh it.", "The gradient at Ir is less sure than the known error says.", "At Sc, H1 and H2, a coarser mesh of k-points may change the gradient by up to a quarter, or by 0.04 × 10²¹ V/m² where it is small."]}, "run_times": {"this_property": ["r²SCAN single point with electric field gradients (10 atoms, 4,752 k-points): 1.9 min on 4 vCPUs (Intel Xeon).", "r²SCAN single point with electric field gradients on a coarser k-mesh as a check (10 atoms, 2,058 k-points): 46 s on 4 vCPUs (Intel Xeon).", "r²SCAN single point (10 atoms, 1,050 k-points): 14 s on 4 vCPUs (AMD EPYC).", "Together these used 11 vCPU-minutes."]}}